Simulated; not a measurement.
{"series": "surface segregation, as the dopant changes (its sublattice: Si sites; crystal: 3C-SiC; face: (001)-2×1; cover: H)", "what_changes": "the dopant", "about": "These values are gathered from the members' own records, and the series may have further members that aren't given here. A pair of members is compared in the methods that have both. The methods disagree on it if two put it in opposite orders, each by more than any stated margin, and it's otherwise too close to tell if one is within that margin. Signs are counted likewise. A percentage is null where the mean size is within the margin. Agreement between methods doesn't show that they're right.", "quantities": [{"quantity": "the segregation energy from a deep layer to the lowest site in the outermost layer of the atoms that it replaces, with any cover left in place, in eV", "methods_and_checks": ["Plane-wave PAW DFT on slabs in the DFT code, with no zero-point terms. The structures were relaxed with r²SCAN+rVV10, and any other method is a single point on those. This sort of step missed our check against measurements. Against 6 measured segregation enthalpies on Si(001) and Ge(001), r²SCAN+rVV10 was off by 0.29 eV on average (53% of their mean size), and too low in 4. On the same structures the error was 0.30 eV (53%) in HSE06-D3(BJ), 0.26 eV (47%) in rev-vdW-DF2, 0.28 eV (51%) in RPBE. Of 9 differences over 0.3 eV between those cases, r²SCAN+rVV10 had the right sign in 8, and was off by 0.39 eV (72%) on average. The references are all one laboratory's, from growth that may not have reached equilibrium, and no compound was checked. RPBE has no dispersion term, so can put a state that dispersion binds, as it does a large adsorbed molecule, far too high. The methods' agreement is therefore also counted without it. "], "members": [{"member": "Al", "note": "The program warned of one of its states in HSE06-D3(BJ).", "r²SCAN+rVV10": -0.54, "HSE06-D3(BJ)": -0.88, "rev-vdW-DF2": -0.4, "RPBE": -0.39}, {"member": "As", "note": "The program warned of one of its states in HSE06-D3(BJ).", "r²SCAN+rVV10": -0.82, "HSE06-D3(BJ)": -0.83, "rev-vdW-DF2": -0.73, "RPBE": -0.65}, {"member": "B", "note": "Its own record lists a doubt.", "r²SCAN+rVV10": -1.61, "HSE06-D3(BJ)": -1.74, "rev-vdW-DF2": -1.47, "RPBE": -1.51}, {"member": "Ga", "note": "The program warned of one of its states in HSE06-D3(BJ).", "r²SCAN+rVV10": -1.03, "HSE06-D3(BJ)": -1.36, "rev-vdW-DF2": -0.91, "RPBE": -0.93}, {"member": "Ge", "r²SCAN+rVV10": -0.63, "HSE06-D3(BJ)": -0.63, "rev-vdW-DF2": -0.62, "RPBE": -0.6, "ωB97M-V": -0.67}, {"member": "N", "note": "Its own record lists a doubt.", "r²SCAN+rVV10": -4.1, "HSE06-D3(BJ)": -4.3, "rev-vdW-DF2": -3.63, "RPBE": -3.7}, {"member": "P", "note": "The program warned of one of its states in HSE06-D3(BJ).", "r²SCAN+rVV10": -0.45, "HSE06-D3(BJ)": -0.45, "rev-vdW-DF2": -0.36, "RPBE": -0.38}, {"member": "Sn", "r²SCAN+rVV10": -1.42, "HSE06-D3(BJ)": -1.36, "rev-vdW-DF2": -1.42, "RPBE": -1.4, "ωB97M-V": -1.45}], "agreement": {"margin": 0.03, "all methods but RPBE": {"on_each_member's_sign": {"agree": 8, "disagree": 0}, "on_each_pair's_order": {"agree": 25, "disagree": 2, "too_close_to_tell": 1}}, "all methods": {"on_each_member's_sign": {"agree": 8, "disagree": 0}, "on_each_pair's_order": {"agree": 24, "disagree": 2, "too_close_to_tell": 2}}, "HSE06-D3(BJ) against r²SCAN+rVV10": {"on_each_member's_sign": {"agree": 8, "disagree": 0}, "on_each_pair's_order": {"agree": 25, "disagree": 2, "too_close_to_tell": 1}, "mean_difference": -0.119, "mean_absolute_difference_as_percent_of_the_mean_size": 10.1, "mean_absolute_difference_in_changes_between_members_as_percent_of_their_mean_size": 15.4}, "rev-vdW-DF2 against r²SCAN+rVV10": {"on_each_member's_sign": {"agree": 8, "disagree": 0}, "on_each_pair's_order": {"agree": 28, "disagree": 0}, "mean_difference": 0.132, "mean_absolute_difference_as_percent_of_the_mean_size": 10.0, "mean_absolute_difference_in_changes_between_members_as_percent_of_their_mean_size": 12.3}, "ωB97M-V against r²SCAN+rVV10": {"on_each_member's_sign": {"agree": 2, "disagree": 0}, "on_each_pair's_order": {"agree": 1, "disagree": 0}, "mean_difference": -0.035, "mean_absolute_difference_as_percent_of_the_mean_size": 3.4, "mean_absolute_difference_in_changes_between_members_as_percent_of_their_mean_size": 1.3}, "RPBE against r²SCAN+rVV10": {"on_each_member's_sign": {"agree": 8, "disagree": 0}, "on_each_pair's_order": {"agree": 27, "disagree": 0, "too_close_to_tell": 1}, "mean_difference": 0.13, "mean_absolute_difference_as_percent_of_the_mean_size": 9.8, "mean_absolute_difference_in_changes_between_members_as_percent_of_their_mean_size": 10.8}}}, {"quantity": "the segregation energy from a deep layer to the lowest site in the second outermost layer of the atoms that it replaces, with any cover left in place, in eV", "methods_and_checks": ["Plane-wave PAW DFT on slabs in the DFT code, with no zero-point terms. The structures were relaxed with r²SCAN+rVV10, and any other method is a single point on those. This sort of step missed our check against measurements. Against 6 measured segregation enthalpies on Si(001) and Ge(001), r²SCAN+rVV10 was off by 0.29 eV on average (53% of their mean size), and too low in 4. On the same structures the error was 0.30 eV (53%) in HSE06-D3(BJ), 0.26 eV (47%) in rev-vdW-DF2, 0.28 eV (51%) in RPBE. Of 9 differences over 0.3 eV between those cases, r²SCAN+rVV10 had the right sign in 8, and was off by 0.39 eV (72%) on average. The references are all one laboratory's, from growth that may not have reached equilibrium, and no compound was checked. RPBE has no dispersion term, so can put a state that dispersion binds, as it does a large adsorbed molecule, far too high. The methods' agreement is therefore also counted without it. "], "members": [{"member": "Al", "note": "The program warned of one of its states in HSE06-D3(BJ).", "r²SCAN+rVV10": -0.41, "HSE06-D3(BJ)": -0.59, "rev-vdW-DF2": -0.31, "RPBE": -0.32}, {"member": "As", "note": "The program warned of one of its states in HSE06-D3(BJ).", "r²SCAN+rVV10": 0.0, "HSE06-D3(BJ)": -0.07, "rev-vdW-DF2": 0.03, "RPBE": 0.1}, {"member": "B", "note": "Its own record lists a doubt.", "r²SCAN+rVV10": -0.45, "HSE06-D3(BJ)": -0.47, "rev-vdW-DF2": -0.36, "RPBE": -0.36}, {"member": "Ga", "note": "The program warned of one of its states in HSE06-D3(BJ).", "r²SCAN+rVV10": -0.35, "HSE06-D3(BJ)": -0.5, "rev-vdW-DF2": -0.28, "RPBE": -0.28}, {"member": "Ge", "r²SCAN+rVV10": -0.02, "HSE06-D3(BJ)": -0.03, "rev-vdW-DF2": -0.02, "RPBE": -0.01, "ωB97M-V": -0.03}, {"member": "N", "note": "Its own record lists a doubt.", "r²SCAN+rVV10": -0.98, "HSE06-D3(BJ)": -1.0, "rev-vdW-DF2": -0.92, "RPBE": -0.9}, {"member": "P", "note": "The program warned of one of its states in HSE06-D3(BJ).", "r²SCAN+rVV10": 0.0, "HSE06-D3(BJ)": -0.03, "rev-vdW-DF2": 0.02, "RPBE": 0.05}, {"member": "Sn", "r²SCAN+rVV10": -0.2, "HSE06-D3(BJ)": -0.19, "rev-vdW-DF2": -0.18, "RPBE": -0.17, "ωB97M-V": -0.2}], "agreement": {"margin": 0.03, "all methods but RPBE": {"on_each_member's_sign": {"agree": 5, "disagree": 0, "too_close_to_tell": 3}, "on_each_pair's_order": {"agree": 22, "disagree": 2, "too_close_to_tell": 4}}, "all methods": {"on_each_member's_sign": {"agree": 5, "disagree": 1, "too_close_to_tell": 2}, "on_each_pair's_order": {"agree": 22, "disagree": 3, "too_close_to_tell": 3}}, "HSE06-D3(BJ) against r²SCAN+rVV10": {"on_each_member's_sign": {"agree": 5, "disagree": 0, "too_close_to_tell": 3}, "on_each_pair's_order": {"agree": 23, "disagree": 1, "too_close_to_tell": 4}, "mean_difference": -0.0587, "mean_absolute_difference_as_percent_of_the_mean_size": 20.3, "mean_absolute_difference_in_changes_between_members_as_percent_of_their_mean_size": 21.0}, "rev-vdW-DF2 against r²SCAN+rVV10": {"on_each_member's_sign": {"agree": 5, "disagree": 0, "too_close_to_tell": 3}, "on_each_pair's_order": {"agree": 24, "disagree": 0, "too_close_to_tell": 4}, "mean_difference": 0.0487, "mean_absolute_difference_as_percent_of_the_mean_size": 16.2, "mean_absolute_difference_in_changes_between_members_as_percent_of_their_mean_size": 11.8}, "ωB97M-V against r²SCAN+rVV10": {"on_each_member's_sign": {"agree": 1, "disagree": 0, "too_close_to_tell": 1}, "on_each_pair's_order": {"agree": 1, "disagree": 0}, "mean_difference": -0.005, "mean_absolute_difference_as_percent_of_the_mean_size": 4.5, "mean_absolute_difference_in_changes_between_members_as_percent_of_their_mean_size": 5.6}, "RPBE against r²SCAN+rVV10": {"on_each_member's_sign": {"agree": 5, "disagree": 0, "too_close_to_tell": 3}, "on_each_pair's_order": {"agree": 25, "disagree": 0, "too_close_to_tell": 3}, "mean_difference": 0.065, "mean_absolute_difference_as_percent_of_the_mean_size": 21.6, "mean_absolute_difference_in_changes_between_members_as_percent_of_their_mean_size": 10.2}}}, {"quantity": "the segregation energy from a deep layer to a bare top site, whose covering atom goes to the gas as half a molecule, in eV", "methods_and_checks": ["Plane-wave PAW DFT on slabs in the DFT code, with no zero-point terms. The structures were relaxed with r²SCAN+rVV10, and any other method is a single point on those. This sort of step missed our check against measurements. Against 6 measured segregation enthalpies on Si(001) and Ge(001), r²SCAN+rVV10 was off by 0.29 eV on average (53% of their mean size), and too low in 4. On the same structures the error was 0.30 eV (53%) in HSE06-D3(BJ), 0.26 eV (47%) in rev-vdW-DF2, 0.28 eV (51%) in RPBE. Of 9 differences over 0.3 eV between those cases, r²SCAN+rVV10 had the right sign in 8, and was off by 0.39 eV (72%) on average. The references are all one laboratory's, from growth that may not have reached equilibrium, and no compound was checked. RPBE has no dispersion term, so can put a state that dispersion binds, as it does a large adsorbed molecule, far too high. The methods' agreement is therefore also counted without it. "], "members": [{"member": "Al", "note": "The program warned of one of its states in HSE06-D3(BJ).", "r²SCAN+rVV10": -0.57, "HSE06-D3(BJ)": -0.98, "rev-vdW-DF2": -0.55, "RPBE": -0.59}, {"member": "As", "note": "The program warned of one of its states in HSE06-D3(BJ).", "r²SCAN+rVV10": -2.61, "HSE06-D3(BJ)": -2.51, "rev-vdW-DF2": -2.56, "RPBE": -2.59}, {"member": "B", "note": "Its own record lists a doubt.", "r²SCAN+rVV10": -1.7, "HSE06-D3(BJ)": -1.9, "rev-vdW-DF2": -1.64, "RPBE": -1.8}, {"member": "Ga", "note": "The program warned of one of its states in HSE06-D3(BJ).", "r²SCAN+rVV10": -1.16, "HSE06-D3(BJ)": -1.55, "rev-vdW-DF2": -1.15, "RPBE": -1.26}, {"member": "N", "note": "Its own record lists a doubt.", "r²SCAN+rVV10": -4.02, "HSE06-D3(BJ)": -4.24, "rev-vdW-DF2": -3.82, "RPBE": -4.03}, {"member": "P", "note": "The program warned of one of its states in HSE06-D3(BJ).", "r²SCAN+rVV10": -1.4, "HSE06-D3(BJ)": -1.31, "rev-vdW-DF2": -1.36, "RPBE": -1.48}], "agreement": {"margin": 0.03, "all methods but RPBE": {"on_each_member's_sign": {"agree": 6, "disagree": 0}, "on_each_pair's_order": {"agree": 14, "disagree": 1}}, "all methods": {"on_each_member's_sign": {"agree": 6, "disagree": 0}, "on_each_pair's_order": {"agree": 14, "disagree": 1}}, "HSE06-D3(BJ) against r²SCAN+rVV10": {"on_each_member's_sign": {"agree": 6, "disagree": 0}, "on_each_pair's_order": {"agree": 14, "disagree": 1}, "mean_difference": -0.172, "mean_absolute_difference_as_percent_of_the_mean_size": 12.3, "mean_absolute_difference_in_changes_between_members_as_percent_of_their_mean_size": 18.3}, "rev-vdW-DF2 against r²SCAN+rVV10": {"on_each_member's_sign": {"agree": 6, "disagree": 0}, "on_each_pair's_order": {"agree": 15, "disagree": 0}, "mean_difference": 0.0633, "mean_absolute_difference_as_percent_of_the_mean_size": 3.3, "mean_absolute_difference_in_changes_between_members_as_percent_of_their_mean_size": 4.9}, "RPBE against r²SCAN+rVV10": {"on_each_member's_sign": {"agree": 6, "disagree": 0}, "on_each_pair's_order": {"agree": 15, "disagree": 0}, "mean_difference": -0.0483, "mean_absolute_difference_as_percent_of_the_mean_size": 2.9, "mean_absolute_difference_in_changes_between_members_as_percent_of_their_mean_size": 4.2}}}]}